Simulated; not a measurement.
{"material": "amorphous P₁₃S₆₃Se₂₄", "nominal_atomic_percent": {"P": 13.0, "S": 63.0, "Se": 24.0}, "how_its_cells_were_made": "A learned potential (a NEP) cooled 6 melts of about 100 atoms (starting temperature 1200 K) at 0.7 K/ps, under 0.3 GPa, and another, PET-MAD, annealed them. VASP, in r²SCAN+rVV10 without spin, then relaxed each glass's atoms and volume at 0 K. The melts were cooled under a load, which was chosen to bring six trial glasses near their measured densities. So fast a quench leaves more disorder than a real glass has, and the composition may really crystallise or unmix.", "cell": "Number 4 of 6. One cell's values scatter about the glass's.", "atoms_in_the_cell": {"P": 12, "S": 62, "Se": 24}, "structure": {"method": "A learned potential's quench, last relaxed in r²SCAN+rVV10 by our DFT code.", "cubic_cell_side_angstrom": 13.971, "positions_angstrom": {"P": [[11.42, 8.61, 2.68], [6.64, 8.97, 5.15], [8.96, 0.94, 0.98], [4.44, 11.43, 11.61], [12.69, 6.5, 9.8], [2.68, 6.32, 1.84], [9.36, 12.05, 13.43], [12.45, 11.32, 3.13], [4.29, 12.38, 9.49], [5.22, 11.54, 6.73], [2.54, 8.49, 10.83], [8.48, 3.31, 6.48]], "S": [[8.2, 13.28, 12.12], [9.24, 4.56, 4.9], [7.05, 4.64, 7.32], [0.53, 10.87, 3.55], [9.03, 12.78, 1.39], [11.7, 8.64, 7.83], [1.73, 13.33, 1.48], [12.18, 13.45, 8.1], [4.91, 2.27, 1.92], [5.84, 4.9, 5.65], [10.94, 1.67, 0.36], [0.56, 7.14, 8.86], [6.24, 10.49, 12.3], [6.46, 3.19, 10.74], [7.85, 1.58, 5.94], [1.64, 3.22, 1.99], [12.04, 10.12, 1.38], [7.57, 0.87, 13.35], [6.86, 11.06, 5.52], [1.09, 5.03, 1.24], [1.1, 13.84, 5.07], [9.04, 12.6, 8.25], [8.23, 1.94, 2.43], [5.74, 8.6, 12.87], [2.88, 6.47, 3.94], [9.19, 10.17, 13.06], [12.8, 4.43, 9.93], [5.85, 11.14, 8.72], [11.32, 6.65, 8.16], [8.43, 2.82, 10.73], [1.38, 11.3, 1.74], [9.3, 4.32, 9.55], [0.83, 9.0, 9.67], [1.95, 8.24, 1.29], [10.46, 13.48, 7.03], [12.2, 7.53, 11.37], [13.64, 7.54, 4.99], [4.52, 10.17, 2.81], [3.8, 10.04, 6.27], [12.81, 7.12, 2.99], [8.16, 7.83, 5.44], [2.05, 6.92, 12.11], [4.47, 5.94, 1.21], [11.87, 2.66, 3.43], [6.04, 13.24, 2.79], [10.06, 3.3, 7.95], [3.95, 0.76, 11.43], [4.07, 8.14, 9.71], [8.57, 6.76, 12.15], [9.63, 7.81, 2.18], [11.28, 12.85, 13.31], [5.08, 8.45, 6.5], [2.79, 1.93, 8.33], [6.04, 8.8, 3.14], [0.77, 13.86, 12.28], [11.68, 12.89, 11.27], [0.76, 1.93, 7.94], [4.64, 0.71, 3.25], [9.01, 10.58, 7.96], [5.32, 11.67, 1.65], [0.22, 0.09, 0.28], [12.05, 13.19, 3.1]], "Se": [[4.42, 13.21, 12.99], [11.32, 9.95, 4.56], [11.08, 7.12, 0.59], [3.53, 3.96, 8.09], [13.73, 12.07, 11.41], [8.13, 4.84, 13.5], [1.4, 12.66, 6.83], [5.5, 0.31, 9.95], [2.56, 10.37, 12.22], [1.0, 5.83, 4.95], [3.16, 2.34, 0.6], [11.19, 3.54, 1.44], [4.6, 13.5, 6.44], [0.48, 2.0, 5.81], [3.35, 4.35, 10.88], [10.52, 9.71, 9.36], [6.07, 4.28, 12.82], [11.41, 4.25, 4.84], [6.68, 7.27, 11.29], [4.24, 3.4, 5.7], [13.61, 4.18, 12.01], [13.29, 11.65, 7.38], [0.6, 7.9, 13.52], [1.59, 3.0, 11.54]]}}, "density": {"method": "The volume that VASP's r²SCAN+rVV10 gave after the learned potential's quench.", "known_error": "It was about 4% under the measured density in 32 chalcogenide glasses and films.", "g_per_cm3": 2.59}, "thermal_conductivity": {"method": "Calculated by the harmonic theory of Allen and Feldman, in r²SCAN+rVV10 without spin, by our plane-wave PAW DFT code. That relaxed the cell's atoms again at its volume, to 0.003 eV/Å, and found its force constants by perturbation theory, at 300 eV and Γ. They were interpolated to 4×4×4 wavevectors, with the long-ranged forces of the Born charges. A mode's diffusivity sums its couplings to the others by the heat flux, and we gave that sum's delta function a Gaussian's standard deviation of 0.62 meV, which is four spacings of the lower half of the modes. The modes have Bose–Einstein statistics, and the structure is frozen at every temperature. Anharmonicity, the long free paths of sound waves, any electrons' heat and a film's interfaces are left out.", "known_error": "It usually reads low, and it failed its check on changes. For about 35 chalcogenide glasses and films at room temperature, it gave a median of about 0.75 of the measured value, and 0.6 to 1.15 for eight in ten. Most bulk selenides read about 0.7, as did Ge₂Sb₂Te₅, the best-measured film, while one laboratory's films and two Te-rich glasses mostly read high. It followed the changes among bulk Ge–Ga–Se glasses, but among like tellurides it did worse than assuming none. Other temperatures are unchecked, and many such glasses soften or crystallise below 600 K.", "at_300_k_w_per_m_k": 0.138, "along_x_y_and_z_at_300_k_w_per_m_k": [0.148, 0.137, 0.128], "by_temperature_w_per_m_k": {"100 K": 0.123, "150 K": 0.131, "200 K": 0.135, "250 K": 0.137, "300 K": 0.138, "400 K": 0.139, "500 K": 0.14, "600 K": 0.14}}, "dielectric_response": {"method": "Perturbation theory in r²SCAN+rVV10 by our DFT code, on one shifted k-point, with the ions' part from the harmonic modes at Γ. One soft mode can dominate that part in a cell.", "known_error": "These weren't checked against measurements, and defect levels in a quenched cell's gap can inflate them. In 99 chalcogenide cells the electronic constant was a median 6% above that of a method in VASP, and the static one 9%.", "electronic_dielectric_constant": 5.38, "static_dielectric_constant": 7.13, "mean_born_charges_e": {"P": 2.11, "S": -0.38, "Se": -0.07}}, "run_times": ["r²SCAN+rVV10 relaxation, perturbation theory with a field and Allen–Feldman sums in our DFT code (98 atoms): 563 s on 16 vCPUs (AMD EPYC)."]}